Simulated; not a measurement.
{"formula": "Mg3Sb2", "space_group": "C2/m", "property": "band gap under pressure", "method": {"name": "r²SCAN+rVV10, from cells of slightly less and more volume with the shape and atoms relaxed, at 0 K", "program": "dft", "known_error": "In our tests of r²SCAN on nine mostly stiff crystals without moments, the gap's dE/d ln V was on average 1.0 eV from the measured one and its dE/dP 7 meV per GPa, though a soft crystal's error per GPa can be many times that."}, "notes": ["The slopes leave out spin–orbit coupling, which can change them.", "The remaining notes are on the crystal's structure and ground state.", "Without spin–orbit coupling, a narrow gap in r²SCAN+rVV10 of a compound of Sb, Te, Hg or Tl can be too wide as well as too narrow.", "With spin–orbit coupling a gap in r²SCAN+rVV10 is usually too narrow, so it needn't be nearer the real one than the gap without."], "caution": "The crystal's structure or ground state is in some doubt; see the notes after the results.", "values": {"gap_slope_with_pressure_meV_per_GPa": null, "gap_slope_with_log_volume_eV": null, "least_direct_gap_slope_with_log_volume_eV": null, "hydrostatic_bulk_modulus_GPa": null}, "structure": {"cell": {"a": 17.412, "b": 4.432, "c": 10.698, "beta": 101.38}, "sites": [["Mg", "2a", 0, 0, 0], ["Mg", "4i", 0.0298, 0, 0.6622], ["Mg", "4i", 0.2894, 0, 0.3869], ["Mg", "4i", 0.3203, 0, 0.0219], ["Mg", "4i", 0.3742, 0, 0.7173], ["Sb", "4i", 0.132, 0, 0.4841], ["Sb", "4i", 0.1899, 0, 0.1462], ["Sb", "4i", 0.4657, 0, 0.1761]], "relaxed_in": "r²SCAN+rVV10", "starting_structure": "a calculated one from the Alexandria database"}, "ground_state": {"method": "r²SCAN+rVV10", "program": "dft", "energy_above_hull_meV_per_atom": 33, "band_gap_eV": 0.79, "band_gap_with_spin_orbit_eV": 0.67, "magnetic_order": "none"}, "notes_on_the_results": {"notes": ["Under pressure the cell's shape doesn't follow smoothly, so the numbers that follow may be far off, and don't count as results. With 2% less and more volume (steps of 0.02 in ln V), and the shape and atoms relaxed, the pressure changes by −1.24 and −1.39 GPa, which is a bulk modulus of 3.9 GPa. Each 1% of volume changes a by 0.88%, b by −0.30% and c by 0.40%, and the angles too. The r²SCAN+rVV10 gap changes by −154 meV when squeezed and by +50 meV when stretched. Those make no single slope, as the top of the valence bands moves to another k-point when squeezed. The squeezed side alone gives a dE/d ln V of 7.69 eV and the stretched side 2.50, and neither counts as a result. The least direct gap changes by +15 meV when squeezed and by −18 meV when stretched, so its dE/d ln V is −0.82 eV and its dE/dP is 213.8 meV per GPa.", "The remaining notes are on the crystal's structure and ground state.", "The crystal lies 33 meV per atom above another structure of this formula, one from the Materials Project in space group Ia-3.", "Another structure of this formula, a measured one (COD 1539534) in space group P-3m1, lies 26 meV per atom below the crystal."]}, "run_times": {"this_property": ["r²SCAN+rVV10 relaxation in a fixed cell, 9 runs (15 atoms, 108 k-points): from 20 s to 1.7 min (both of those: 4 steps) on 16 vCPUs (Intel Xeon), summing to 8.0 min.", "r²SCAN+rVV10 single point with band energies, 3 runs (15 atoms, 60 k-points, bands at 44 k-points): 8 to 26 s each on 16 vCPUs (Intel Xeon), summing to 43 s.", "Together these used 2.3 vCPU-hours."]}}